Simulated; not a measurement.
{"formula": "EuSi2O2N2", "space_group": "P1", "property": "a calculation that gave no result", "of": {"calculation": "the spins' linear response", "settings": {"transition": "Curie", "functional": "r2SCAN+U"}}, "method": {"name": "the spins' linear response, for the crystal as relaxed in r²SCAN", "program": "dft"}, "notes": ["The remaining notes are on the crystal's structure and ground state.", "r²SCAN can make the volume of a compound of divalent Eu 5% too small.", "r²SCAN puts europium's filled 4f states too high, so the real gap may be much wider than r²SCAN's.", "r²SCAN can choose the wrong magnetic order, or give one to a crystal that really has none."], "caution": "The crystal's structure or ground state is in some doubt; see the notes after the results.", "structure": {"cell": {"a": 7.087, "b": 7.249, "c": 7.259, "alpha": 88.76, "beta": 84.85, "gamma": 75.92}, "sites": [["Eu", "1a", 0, 0, 0], ["Eu", "1a", 0.0115, 0.0106, 0.5097], ["Eu", "1a", 0.4768, 0.1058, 0.2522], ["Eu", "1a", 0.49, 0.1154, 0.7603], ["Si", "1a", 0.1273, 0.4497, 0.9375], ["Si", "1a", 0.2167, 0.4541, 0.5251], ["Si", "1a", 0.3214, 0.6655, 0.1835], ["Si", "1a", 0.4088, 0.666, 0.7739], ["Si", "1a", 0.6247, 0.4597, 0.4364], ["Si", "1a", 0.7077, 0.4563, 0.0243], ["Si", "1a", 0.8278, 0.6564, 0.69], ["Si", "1a", 0.9117, 0.6594, 0.2754], ["O", "1a", 0.2124, 0.235, 0.0065], ["O", "1a", 0.2283, 0.2297, 0.514], ["O", "1a", 0.259, 0.8849, 0.2486], ["O", "1a", 0.2751, 0.8788, 0.7557], ["O", "1a", 0.6789, 0.2399, 0.5007], ["O", "1a", 0.6783, 0.2424, 0.0104], ["O", "1a", 0.8094, 0.8721, 0.758], ["O", "1a", 0.8081, 0.8835, 0.2683], ["N", "1a", 0.1119, 0.6164, 0.11], ["N", "1a", 0.2774, 0.4962, 0.7453], ["N", "1a", 0.3916, 0.5057, 0.3611], ["N", "1a", 0.493, 0.6256, 0.9934], ["N", "1a", 0.6143, 0.6196, 0.6159], ["N", "1a", 0.7703, 0.5031, 0.2432], ["N", "1a", 0.8944, 0.4907, 0.8647], ["N", "1a", 0.9963, 0.6099, 0.4949]], "relaxed_in": "r²SCAN", "starting_structure": "a calculated one from the Materials Project"}, "ground_state": {"method": "r²SCAN", "program": "dft", "energy_above_hull_meV_per_atom": 0, "magnetic_order": "ferromagnetic", "kind_of_order_is_decided_in_this_method": false}, "notes_on_the_results": {"notes": ["The calculation in r²SCAN+U (U = 5.4 eV on Eu) gave no ordering temperature. The response couldn't be completed, as happens where a moment dies on the finer mesh or the state is unstable, so there are no values.", "The remaining notes are on the crystal's structure and ground state.", "The magnetic order is undecided, since the lowest states are too close to rank with confidence.", "The gap depends on the order: in r²SCAN and on the same k-points, another state, with opposed spins and no net moment, has a gap that is 0.13 eV wider."]}, "run_times": {"this_calculation": ["r²SCAN+U single point (28 atoms, 48 k-points, spin-polarised, light settings): 22 s on 16 vCPUs (AMD EPYC).", "r²SCAN+U single point with exchange couplings, stopped by an error (28 atoms, 60 k-points, spin-polarised): 8.3 min on 32 vCPUs (AMD EPYC).", "Together these used 4.5 vCPU-hours."]}}